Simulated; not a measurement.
{"formula": "YGa6Al", "space_group": "P4/mmm", "property": "orbital make-up of the electronic states", "method": {"name": "r²SCAN, with Löwdin's projections of the states", "program": "our DFT code", "known_error": "In our tests on 61 crystals, our DFT code and VASP agreed within 0.05 eV on a centre and 1 point on a share nine times in ten, but another choice of orbitals often changes a share by 10 to 60% of itself, and typically moves a centre by 0.1 eV, or by 0.3 for an early metal's d and 0.7 for a metal's p."}, "notes": ["Our DFT code projects the states on free atoms' orbitals, made orthogonal by Löwdin's method, and our own script averages over energy, so counts and shares are approximate.", "A shell's centre is the mean energy of the middle 80% of its filled states, over all its element's atoms, and its marks are the means around their 10% and 90% points. Its count includes its share of the bonds, so a formally empty shell has one too.", "Energies are from the Fermi level, and states are counted down to −17 eV. A shell may have gaps between its marks, so its centre is a mean and needn't be a level. Weight in a distant band can pull a mark far out, and the centre too.", "Densities of states are of both spins, and are converged to about 5%, except beside narrow peaks and in dips. Those at the Fermi level are averaged over about 0.1 eV, so beside a steep edge they take in its tail.", "The rest of the states lies in shells that aren't named, such as most elements' outer s, or in no orbital, as between the atoms. Most metals' empty p shells aren't projected on, so their neighbours' counts and shares take in part of that weight.", "The d shell of Y is wide enough to take in part of the neighbours' states, so its weight in the filled states and at the Fermi level can be too high."], "values": {"filled_shells": {"Y 4d": {"electrons_per_atom": 2.4, "centre_eV": -2.44, "lower_mark_eV": -6.6, "upper_mark_eV": -0.3}, "Ga 4s": {"electrons_per_atom": 1.2, "centre_eV": -5.6, "lower_mark_eV": -9.8, "upper_mark_eV": -1.4}, "Ga 4p": {"electrons_per_atom": 1.9, "centre_eV": -3.7, "lower_mark_eV": -8.7, "upper_mark_eV": -0.7}, "Al 3p": {"electrons_per_atom": 1.7, "centre_eV": -5.3, "lower_mark_eV": -9.6, "upper_mark_eV": -1.1}}, "states_at_the_fermi_level_per_eV_per_atom": 0.36, "mean_states_per_eV_per_atom_in_ranges_from_the_fermi_level": {"−1.5 to 0 eV": 0.44, "−0.3 to 0 eV": 0.4, "0 to 0.3 eV": 0.33, "0 to 1.5 eV": 0.41}, "shares_at_the_fermi_level_percent": {"Ga 4p": 52, "Y 4d": 21, "Ga 4s": 16, "Al 3p": 5, "the rest": 6}, "states_at_the_fermi_level_per_eV_per_atom_of_its_element": {"Y 4d": 0.6, "Ga 4s": 0.08, "Ga 4p": 0.25, "Al 3p": 0.15}}, "structure": {"cell": {"a": 6.104, "c": 3.941}, "sites": [["Y", "1a", 0, 0, 0], ["Ga", "2f", 0, 0.5, 0], ["Ga", "4k", 0.2696, 0.2696, 0.5], ["Al", "1c", 0.5, 0.5, 0]], "relaxed_in": "r²SCAN", "starting_structure": "a calculated one from the Alexandria database"}, "ground_state": {"method": "r²SCAN", "program": "our DFT code", "energy_above_hull_meV_per_atom": 129, "magnetic_order": "none"}, "notes_on_the_results": {"notes": ["Within 1.5 eV of the Fermi level the density of states, per eV and atom and averaged over about 0.1 eV, is highest (0.52) at −1.05 eV. Within 1.5 eV of the Fermi level it is lowest (0.32) at +0.20 eV."]}, "run_times": {"this_property": ["Our DFT code, r²SCAN single point with density of states (8 atoms, 324 k-points, 2,057-point k-mesh for the density of states): 13 s on 16 vCPUs (AMD EPYC)."]}}